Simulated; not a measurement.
{"formula": "C12H18NiO4", "space_group": "P-1", "property": "band gap", "method": {"name": "HSE06, without phonons or spin–orbit coupling, but for the values that name the coupling", "program": "dft", "known_error": ""}, "notes": ["If this gap lies between the filled and the empty d levels of Ni, HSE06 may overstate it, since in pyrite it sets such levels over 1 eV farther apart than GW does (Zhang and Jiang, 2021, Front. Chem. 9, 747972).", "HSE06's band edges were sought on its k-mesh, at points where the ground state's bands lie at or near their edges, and where its own levels pointed to a narrower gap. So a place that symmetry doesn't fix is usually taken from those bands, and is only rough.", "Coordinates of k are in the reciprocal axes of the conventional cell."], "structure": {"cell": {"a": 4.998, "b": 7.856, "c": 8.505, "alpha": 111.83, "beta": 91.84, "gamma": 107.03}, "sites": [["Ni", "1a", 0, 0, 0], ["H", "2i", 0.0742, 0.7908, 0.5711], ["H", "2i", 0.0769, 0.599, 0.7074], ["H", "2i", 0.2014, 0.5549, 0.0988], ["H", "2i", 0.1059, 0.0318, 0.6971], ["H", "2i", 0.2892, 0.9801, 0.5222], ["H", "2i", 0.2637, 0.5489, 0.5316], ["H", "2i", 0.3397, 0.4879, 0.7055], ["H", "2i", 0.4008, 0.7055, 0.3073], ["H", "2i", 0.427, 0.3282, 0.874], ["C", "2i", 0.2239, 0.9379, 0.6278], ["C", "2i", 0.2828, 0.5939, 0.6705], ["C", "2i", 0.3316, 0.861, 0.1585], ["C", "2i", 0.3763, 0.6868, 0.1731], ["C", "2i", 0.4723, 0.9541, 0.7446], ["C", "2i", 0.4971, 0.2099, 0.2375], ["O", "2i", 0.1134, 0.824, 0.0528], ["O", "2i", 0.2924, 0.21, 0.143]], "relaxed_in": "r²SCAN+rVV10", "starting_structure": "a measured one from the Crystallography Open Database"}, "values": {"band_gap_eV": 3.65, "gap_type": "indirect", "valence_top_at": "zone-boundary point k = (0, 0.5, 0)", "conduction_bottom_at": "near k = (−0.2, 0.33, 0.33)", "least_direct_gap_eV": 3.71, "least_direct_gap_at": "zone-boundary point k = (0.5, −0.5, 0.5)", "band_gap_with_spin_orbit_eV": 3.64}, "ground_state": {"method": "r²SCAN+rVV10", "program": "dft", "energy_above_hull_meV_per_atom": 131, "band_gap_eV": 1.93, "magnetic_order": "none"}, "notes_on_the_results": {"notes": ["The gap with spin–orbit coupling is HSE06's, less the 0.01 eV that the coupling takes from the gap in r²SCAN on this structure.", "The remaining notes are on the crystal's structure and ground state.", "Its volume ends 9% smaller and its cell's c ends 6% shorter than in the measured structure from which it began. The calculation leaves out thermal and zero-point expansion."]}, "run_times": {"this_property": ["HSE06 single point with band energies (35 atoms, 45 k-points, bands at 9 k-points): 28 s on 16 vCPUs (AMD EPYC).", "r²SCAN single point, 2 runs (35 atoms): 6 s (36 k-points) and 13 s (160 k-points) on 16 vCPUs (AMD EPYC).", "r²SCAN single point with band energies, 2 runs (35 atoms, 36 k-points): 7 s (bands at 30 k-points) and 9 s (bands at 154 k-points) on 16 vCPUs (AMD EPYC).", "r²SCAN+SOC single point with band energies (35 atoms, 36 k-points, with a search for the band edges over many further k-points): 14 s on 16 vCPUs (AMD EPYC).", "Together these used 21 vCPU-minutes.", "Of these, the runs added for a study of the band edges with spin–orbit coupling (methods run: r²SCAN, r²SCAN+SOC) used 13 vCPU-minutes.", "A calculation may also rest on runs that weren't added for it."]}}